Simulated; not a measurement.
{"formula": "CaZnSi2O6", "space_group": "C2/c", "property": "Bader charges", "method": {"name": "r²SCAN, with Bader's analysis of the density", "program": "our DFT code", "known_error": "In our tests on over 100 crystals, our DFT code's and VASP's mean charges of an element differed by 0.01 e in the median, and by about 0.3 e at most, in perchlorates, where our DFT code's match a calculation with all the electrons."}, "notes": ["Sites are numbered by element in the order of the structure's list, and are given only where an element's atoms differ by 0.05 e or more.", "A Bader charge is not an oxidation state: in a salt it's usually smaller, and in an alloy it also counts how the atoms share the space.", "Our own script averages the atoms' charges, and gives any maximum of the density on a bond between two like atoms of a non-metal or metalloid to those atoms.", "The remaining notes are on the crystal's structure and ground state.", "A crystal with this formula and space group has been made, but this one began from another, predicted structure, and needn't have the same arrangement of atoms.", "The gap in r²SCAN is typically 20 to 30% too narrow, by our tests."], "values": {"mean_charges_e": {"Ca": 1.62, "Zn": 1.35, "Si": 3.33, "O": -1.61}, "charges_of_unlike_sites_e": {"O1": -1.54, "O2": -1.58, "O3": -1.7}, "mean_basin_volumes_Å3": {"Ca": 11.5, "Zn": 11.3, "Si": 2.8, "O": 16.0}}, "structure": {"cell": {"a": 9.942, "b": 9.827, "c": 5.454, "beta": 110.84}, "sites": [["Ca", "4e", 0, 0.1089, 0.25], ["Zn", "4e", 0, 0.7638, 0.25], ["Si", "8f", 0.1952, 0.42, 0.1963], ["O", "8f", 0.1131, 0.2773, 0.1032], ["O", "8f", 0.1299, 0.0896, 0.6872], ["O", "8f", 0.1497, 0.4797, 0.4382]], "relaxed_in": "r²SCAN", "starting_structure": "a calculated one from the Alexandria database"}, "ground_state": {"method": "r²SCAN", "program": "our DFT code", "energy_above_hull_meV_per_atom": 33, "magnetic_order": "none"}, "notes_on_the_results": {"notes": ["The remaining notes are on the crystal's structure and ground state.", "Another structure of this formula, a measured one (COD 2014614) in space group C2/c too but with its atoms arranged differently, lies 24 meV per atom below the crystal."]}, "run_times": {"this_property": ["Our DFT code, r²SCAN single point with Bader charges (20 atoms, 168 k-points): 13 s on 16 vCPUs (AMD EPYC)."]}}